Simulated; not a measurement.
{"formula": "BiSb3Te6", "space_group": "R3m", "property": "orbital make-up of the electronic states", "method": {"name": "r²SCAN+rVV10, with Löwdin's projections of the states", "program": "our DFT code", "known_error": "In our tests on 61 crystals, our DFT code and VASP agreed within 0.05 eV on a centre and 1 point on a share nine times in ten, but another choice of orbitals often changes a share by 10 to 60% of itself, and typically moves a centre by 0.1 eV, or by 0.3 for an early metal's d and 0.7 for a metal's p."}, "notes": ["Our DFT code projects the states on free atoms' orbitals, made orthogonal by Löwdin's method, and our own script averages over energy, so counts and shares are approximate.", "A shell's centre is the mean energy of the middle 80% of its filled states, over all its element's atoms, and its marks are the means around their 10% and 90% points. Its count includes its share of the bonds, so a formally empty shell has one too.", "Energies are from the valence-band top, and states are counted down to −17 eV. A shell may have gaps between its marks, so its centre is a mean and needn't be a level. Weight in a distant band can pull a mark far out, and the centre too.", "The shares of the highest filled and the lowest empty state are means over any states that are degenerate with them. Those within 0.3 eV can differ, since a flatter band nearby can outweigh that state.", "The rest of the states lies in shells that aren't named, such as most elements' outer s, or in no orbital, as between the atoms.", "These states are calculated without spin–orbit coupling, which would split Bi 6p, Sb 5p and Te 5p, and could mix or swap the make-up of the band edges.", "The remaining notes are on the crystal's structure and ground state.", "The ground state's two gaps alone don't show whether spin–orbit coupling has inverted the bands.", "Without spin–orbit coupling, the gap in r²SCAN+rVV10 of a compound of Pb, Bi or Po can be far wider than the real one, as it is in PbTe and Bi₂Te₃.", "With spin–orbit coupling a gap in r²SCAN+rVV10 is usually too narrow, unless the bands are inverted, so it needn't be nearer the real one than the gap without."], "structure": {"cell": {"a": 4.309, "c": 62.289}, "sites": [["Bi", "3a", 0, 0, 0], ["Sb", "3a", 0, 0, 0.1035], ["Sb", "3a", 0, 0, 0.5], ["Sb", "3a", 0, 0, 0.6017], ["Te", "3a", 0, 0, 0.1937], ["Te", "3a", 0, 0, 0.2999], ["Te", "3a", 0, 0, 0.4098], ["Te", "3a", 0, 0, 0.6949], ["Te", "3a", 0, 0, 0.8017], ["Te", "3a", 0, 0, 0.9081]], "relaxed_in": "r²SCAN+rVV10", "starting_structure": "a calculated one from the Materials Project"}, "values": {"filled_shells": {"Bi 6s": {"electrons_per_atom": 2.0, "centre_eV": -11.16, "lower_mark_eV": -13.3, "upper_mark_eV": -5.0}, "Bi 6p": {"electrons_per_atom": 2.6, "centre_eV": null, "lower_mark_eV": null, "upper_mark_eV": -2.0}, "Sb 5s": {"electrons_per_atom": 1.9, "centre_eV": -9.1, "lower_mark_eV": -12.5, "upper_mark_eV": -2.2}, "Sb 5p": {"electrons_per_atom": 2.7, "centre_eV": null, "lower_mark_eV": null, "upper_mark_eV": -2.1}, "Te 5s": {"electrons_per_atom": 1.9, "centre_eV": -11.25, "lower_mark_eV": -12.8, "upper_mark_eV": -7.2}, "Te 5p": {"electrons_per_atom": 4.3, "centre_eV": -2.74, "lower_mark_eV": -5.8, "upper_mark_eV": -0.9}}, "shares_within_0.3_eV_of_the_valence_band_top_percent": {"Te 5p": 74, "Sb 5s": 12, "Sb 5p": 6, "Te 5s": 2, "Bi 6p": 2, "Bi 6s": 1, "the rest": 2}, "shares_within_0.3_eV_of_the_conduction_band_bottom_percent": {"Sb 5p": 54, "Te 5p": 27, "Bi 6p": 8, "Te 5s": 7, "Sb 5s": 1, "the rest": 4}, "shares_of_the_highest_filled_state_percent": {"Te 5p": 77, "Sb 5s": 15, "Bi 6s": 3, "Sb 5p": 1, "the rest": 4}, "shares_of_the_lowest_empty_state_percent": {"Sb 5p": 56, "Te 5s": 21, "Bi 6p": 12, "Te 5p": 7, "Sb 5s": 1, "the rest": 4}}, "ground_state": {"method": "r²SCAN+rVV10", "program": "our DFT code", "energy_above_hull_meV_per_atom": 0, "magnetic_order": "none"}, "notes_on_the_results": {"notes": ["Part of Bi 6p lies far down, among the s bands, which pull its lower mark down to −9.5 eV, and can pull its centre too, which comes out at −3.94 eV, so neither is given as a value.", "Part of Sb 5p lies far down, among the s bands, which pull its lower mark down to −9.5 eV, and can pull its centre too, which comes out at −4.05 eV, so neither is given as a value."]}, "run_times": {"this_property": ["Our DFT code, r²SCAN+rVV10 single point with density of states (10 atoms, 8×8×8 k-mesh, 15×15×15 k-mesh for the density of states): 1.7 min on 16 vCPUs (AMD EPYC)."]}}